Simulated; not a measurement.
{"formula": "InN", "space_group": "F-43m", "property": "relaxed structure and formation energy", "method": {"name": "r²SCAN", "program": "dft", "known_error": "On compounds other than oxides and halides in our tests, it missed measured formation enthalpies by 0.06 eV per atom and volumes by 1.6% on average. Its competing phases and elements may have used one too. Put on one zero, their energies agreed within 0.13 meV per atom in nine of ten, but about one magnetic run in fifty ended in another state."}, "notes": ["A learned potential took the relaxation's first steps, and DFT finished it. No distortion of lower symmetry was looked for, except any that an order of spins or orbitals brings, so the crystal may be unstable against one.", "The hull is built from a list of measured and predicted phases of these elements, in the same method. Most of those were relaxed by a learned potential and then loosely by DFT, which in a few left the potential's cell as it was.", "The formation energy is relative to tetragonal In and N₂ molecules.", "The relaxed crystal is itself among the listed phases, one from the Materials Project."], "caution": "Some of these results are doubtful; see the notes after them.", "values": {"formation_energy_eV_per_atom": -0.087, "energy_above_hull_meV_per_atom": 13, "cohesive_energy_eV_per_atom": 3.68, "band_gap_eV": 0.0, "states_at_fermi_level_per_eV_per_atom": 0.002, "unenhanced_sommerfeld_coefficient_mJ_per_K2_per_mol_of_atoms": 0.005, "density_g_per_cm3": 6.85, "volume_Å3_per_atom": 15.62, "magnetic_order": "none", "dimensions_of_bonding": 3, "is_polar": false, "nearest_neighbours_Å": {"In–N": 2.16}, "neighbours": {"In": "4 N at 2.16 Å [InN₄ tetrahedron]", "N": "4 In at 2.16 Å"}, "shortest_distances_of_other_pairs_Å": {"In–In": 3.53}, "lowest_mixture_of_other_formulas": [{"formula": "N2", "space_group": "Pa-3", "share_of_atoms": 0.5, "formation_energy_eV_per_atom": -0.016, "structure_is_from": "the Materials Project"}, {"formula": "In", "space_group": "Cmce", "share_of_atoms": 0.5, "formation_energy_eV_per_atom": -0.019, "lies_below_the_elements_reference": true, "structure_is_by_analogy": true}], "energy_above_that_mixture_meV_per_atom": -69}, "measured": ["Measured: band gap 0.61 eV (zincblende, direct).", "Measured on InN (P63mc): cohesive energy 3.86 eV per atom (heats of formation).", "Measured on InN (wurtzite, P63mc): cohesive energy 3.98 eV per atom.", "Measured: density 6.97 g/cm³ (cubic, X-ray).", "Measured on InN (wurtzite, P63mc): formation enthalpy -21 kJ/mol (298 K).", "Measured on InN (P63mc): formation enthalpy -4.8 kcal/mol (298 K).", "Measured on InN (P63mc): volume 15.39 Å³/atom (diffraction)."], "structure": {"cell": {"a": 4.999}, "sites": [["In", "4a", 0, 0, 0], ["N", "4c", 0.25, 0.25, 0.25]], "relaxed_in": "r²SCAN", "before_relaxation": {"source": "a calculated one from the Open Quantum Materials Database", "space_group": "F-43m", "cell": {"a": 5.025}, "sites": [["In", "4a", 0, 0, 0], ["N", "4c", 0.25, 0.25, 0.25]]}}, "notes_on_the_results": {"notes": ["The states at the Fermi level are averaged over about 0.1 eV. The mesh of k-points doesn't resolve so few, so they and the Sommerfeld coefficient are only rough.", "Through its 4 N, In shares corners with 12 In (In–N–In 109°).", "The crystal lies 13 meV per atom above another structure of this formula, a measured one (COD 1010169) in space group P6_3mc. That structure has a formation energy of −0.100 eV per atom and 15.6 Å³ per atom, and is listed with 4 atoms in its primitive cell. On its own mesh of k-points, that structure's gap is 0.1 eV in r²SCAN (a full calculation, which looks between those k-points, may find it up to 1 eV narrower, or closed).", "No moments survive from a start with parallel spins.", "Any gap is under 0.05 eV, as the valence and conduction bands touch or nearly do. They are at most 0.01 eV apart.", "Its bands, in r²SCAN, touch or overlap only slightly, and that functional can close a real gap."]}, "run_times": {"relaxation_and_ground_state": ["r²SCAN single point, 3 runs (2 atoms): from 3 s (7×7×7 k-mesh, spin-polarised) to 6 s (12×12×12 k-mesh, spin-polarised, light settings) on 4 vCPUs, summing to 13 s.", "r²SCAN relaxation, 2 runs (2 atoms): 4 s (14×14×14 k-mesh, 4 steps) and 6 s (19×19×19 k-mesh, 2 steps) on 4 vCPUs (AMD EPYC).", "r²SCAN single point with band energies, 3 runs (2 atoms, 11×11×11 k-mesh): from 3 s (bands at 2 k-points) to 5 s (bands at 692 k-points) on 4 vCPUs, summing to 13 s.", "Together these used 2.4 vCPU-minutes."]}}